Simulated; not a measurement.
{"series": "Pb on Al's site in different crystals", "what_changes": "the host, in order of its band gap", "about": "These values are gathered from the members' own records, and the series may have further members that aren't given here. A pair of members is compared in the methods that have both. The methods disagree on it if two put it in opposite orders, each by more than any stated margin, and it's otherwise too close to tell if one is within that margin. Signs are counted likewise. A percentage is null where the mean size is within the margin. Agreement between methods doesn't show that they're right.", "quantities": [{"quantity": "the acceptor level, at which it turns negative, in eV above the valence-band top", "methods_and_checks": ["Each member is one guest atom in a supercell at one k-point, corrected for the cell's size, and usually by a larger cell in r²SCAN, which in narrow gaps has four. With VASP its structures were searched for in PBEsol and relaxed in r²SCAN, with rVV10 where that is named. The hybrids HSE06 and DD-RSH-CAM, in our DFT code, start mainly from those and from each other's, and r²SCAN's levels are set against HSE06's band edges, so the three aren't independent. Spin–orbit coupling is left out. Where an element has several sites, members may be on different ones. A value that isn't settled is left out, and the members' own records have further doubts. On 104 measured levels r²SCAN was 14% of the gap off on average, which passed our mark. It missed on 3d metals on a site and in Ge. On 105 measured levels HSE06 was 13% of the gap off on average, which passed our mark. It missed on 3d metals on a site, on interstitials and in Ge. On 98 measured levels DD-RSH-CAM was 16% of the gap off on average, which passed our mark. It missed on 3d metals on a site, on interstitials, in Ge, on single acceptors, on interstitial hydrogen and on 3d metals. The tests of the method as it's run here weren't blind: the calculation, and our rules for which values count, were refined after results on those cases had been seen, though nothing was fitted to them. In earlier blind tests against measurement, all three passed our mark on hydrogen and missed it on single donors, and r²SCAN passed it on 3d metals and missed it on single acceptors. A level in the gap is never negative, so the tally of signs says nothing here."], "members": [{"member": "In3AlAs4 (P-43m)", "note": "None is counted, though there may be one, in each method."}, {"member": "GaAlSb2 (P-4m2)", "note": "None was found in each method."}, {"member": "Al2SbAs (P-4m2)", "note": "None was found in r²SCAN+rVV10 and HSE06.", "DD-RSH-CAM": 1.39}, {"member": "Ga7AlAs8 (F-43m)", "note": "None was found in each method."}, {"member": "Al4Sb3As (P-43m)", "r²SCAN+rVV10": 1.33, "HSE06": 1.3, "DD-RSH-CAM": 1.34}, {"member": "Ga3AlAs4 (P-43m)", "note": "None was found in r²SCAN and HSE06.", "DD-RSH-CAM": 1.75}, {"member": "Al8SbAs7 (F-43m)", "r²SCAN": 1.65, "HSE06": 1.63, "DD-RSH-CAM": 1.71}, {"member": "AlSb (F-43m)", "r²SCAN+rVV10": 1.62, "HSE06": 1.57, "DD-RSH-CAM": 1.56}, {"member": "GaAlAs2 (P-4m2)", "r²SCAN": 1.8, "HSE06": 1.8, "DD-RSH-CAM": 1.85}, {"member": "AlAs (F-43m)", "note": "None is counted, though there may be one, in r²SCAN.", "HSE06": 1.95, "DD-RSH-CAM": 2.03}, {"member": "InAl3As4 (P-43m)", "r²SCAN": 1.78, "HSE06": 1.78, "DD-RSH-CAM": 1.87}, {"member": "Ga3AlP4 (P-43m)", "note": "It isn't settled in r²SCAN.", "HSE06": 2.21, "DD-RSH-CAM": 2.29}, {"member": "InAlP2 (P-4m2)", "r²SCAN": 1.8, "HSE06": 1.8, "DD-RSH-CAM": 1.9}, {"member": "AlP (F-43m)", "note": "None is counted, though there may be one, in r²SCAN and HSE06.", "DD-RSH-CAM": 2.48}, {"member": "GaAl3P4 (P-43m)", "note": "None is counted, though there may be one, in r²SCAN.", "HSE06": 2.26, "DD-RSH-CAM": 2.39}, {"member": "InAl3P4 (P-43m)", "note": "It isn't settled in r²SCAN.", "HSE06": 2.12, "DD-RSH-CAM": 2.24}, {"member": "YAl3N4 (Cm)", "note": "It is (+1/−1) in HSE06.", "r²SCAN": 2.04, "HSE06": 2.02, "DD-RSH-CAM": 2.53}, {"member": "InAl7N8 (Cm)", "r²SCAN": 3.29, "HSE06": 3.22, "DD-RSH-CAM": 3.82}, {"member": "Al7BN8 (Cm)", "r²SCAN": 3.5, "HSE06": 3.43, "DD-RSH-CAM": 4.1}, {"member": "LaAlO3 (R-3c)", "note": "It is (+1/−1) in each method.", "r²SCAN": 3.91, "HSE06": 3.92, "DD-RSH-CAM": 4.72}, {"member": "GaAl7N8 (Cm)", "r²SCAN": 3.64, "HSE06": 3.56, "DD-RSH-CAM": 4.2}, {"member": "ScAl7N8 (Cm)", "r²SCAN": 3.42, "HSE06": 3.37, "DD-RSH-CAM": 3.97}, {"member": "AlN (P6_3mc)", "r²SCAN": 3.71, "HSE06": 3.62, "DD-RSH-CAM": 4.3}, {"member": "Y3Al5O12 (Ia-3d)", "note": "It is (+1/−1) in each method.", "r²SCAN": 3.75, "HSE06": 3.77, "DD-RSH-CAM": 5.08}, {"member": "MgAl2O4 (Fd-3m)", "note": "It is (+1/−1) in HSE06 and DD-RSH-CAM.", "r²SCAN": 4.05, "HSE06": 4.03, "DD-RSH-CAM": 5.59}, {"member": "Al2O3 (R-3c)", "r²SCAN": 4.42, "HSE06": 4.3, "DD-RSH-CAM": 5.63}, {"member": "AlF3 (R-3c)", "r²SCAN": 5.1, "HSE06": 5.05, "DD-RSH-CAM": 8.54}], "agreement": {"margin": 0.05, "all methods": {"on_each_member's_sign": {"agree": 21, "disagree": 0}, "on_each_pair's_order": {"agree": 199, "disagree": 4, "too_close_to_tell": 7}}, "HSE06 against DD-RSH-CAM": {"on_each_member's_sign": {"agree": 21, "disagree": 0}, "on_each_pair's_order": {"agree": 200, "disagree": 4, "too_close_to_tell": 6}, "mean_difference": -0.617, "mean_absolute_difference_as_percent_of_the_mean_size": 18.1, "mean_absolute_difference_in_changes_between_members_as_percent_of_their_mean_size": 38.1}, "r²SCAN against DD-RSH-CAM": {"on_each_member's_sign": {"agree": 15, "disagree": 0}, "on_each_pair's_order": {"agree": 99, "disagree": 1, "too_close_to_tell": 5}, "mean_difference": -0.797, "mean_absolute_difference_as_percent_of_the_mean_size": 20.0, "mean_absolute_difference_in_changes_between_members_as_percent_of_their_mean_size": 40.5}, "r²SCAN+rVV10 against DD-RSH-CAM": {"on_each_member's_sign": {"agree": 2, "disagree": 0}, "on_each_pair's_order": {"agree": 1, "disagree": 0}, "mean_difference": 0.025, "mean_absolute_difference_as_percent_of_the_mean_size": 2.4, "mean_absolute_difference_in_changes_between_members_as_percent_of_their_mean_size": 31.8}}}, {"quantity": "formation energy from the elements at 0 K, with the Fermi level in mid-gap, in eV", "methods_and_checks": ["The guest comes from its element at 0 K, and any atom that it replaces returns to its own, so no compound limits their chemical potentials. The Fermi level is in the middle of HSE06's gap, and each method has its own lowest charge there. The elements have r²SCAN's structures and magnetic orders in each method, but for weak moments and moves worth under 0.05 eV, and any change that r²SCAN found in a larger supercell is added in each. Unless it's noted otherwise, the r²SCAN and rev-vdW-DF2 values are VASP's, shifted by our DFT code's difference from it on single points in r²SCAN. The HSE06 value comes from the same code and supercells as its levels, with no dispersion forces. The rev-vdW-DF2 value comes from single points in VASP on r²SCAN's structures and spins, at each charge within 0.5 eV of the lowest in r²SCAN. HSE06's and rev-vdW-DF2's formation energies haven't been checked against measurements."], "members": [{"member": "In3AlAs4 (P-43m)", "r²SCAN+rVV10": 1.5, "rev-vdW-DF2": 1.65}, {"member": "GaAlSb2 (P-4m2)", "r²SCAN+rVV10": 1.18, "HSE06": 1.34, "rev-vdW-DF2": 1.35}, {"member": "Al2SbAs (P-4m2)", "r²SCAN+rVV10": 1.43, "HSE06": 1.57, "rev-vdW-DF2": 1.58}, {"member": "Ga7AlAs8 (F-43m)", "r²SCAN": 2.0, "HSE06": 2.05, "rev-vdW-DF2": 2.1}, {"member": "Al4Sb3As (P-43m)", "r²SCAN+rVV10": 1.31, "HSE06": 1.46, "rev-vdW-DF2": 1.46}, {"member": "Ga3AlAs4 (P-43m)", "r²SCAN": 2.03, "HSE06": 2.09, "rev-vdW-DF2": 2.14}, {"member": "Al8SbAs7 (F-43m)", "r²SCAN": 1.76, "HSE06": 1.87, "rev-vdW-DF2": 1.88}, {"member": "AlSb (F-43m)", "r²SCAN+rVV10": 1.32, "HSE06": 1.48, "rev-vdW-DF2": 1.48}, {"member": "GaAlAs2 (P-4m2)", "r²SCAN": 2.01, "HSE06": 2.07, "rev-vdW-DF2": 2.12}, {"member": "AlAs (F-43m)", "r²SCAN": 1.91, "HSE06": 1.97, "rev-vdW-DF2": 2.01}, {"member": "InAl3As4 (P-43m)", "r²SCAN": 1.95, "HSE06": 2.02, "rev-vdW-DF2": 2.06}, {"member": "Ga3AlP4 (P-43m)", "HSE06": 2.63}, {"member": "InAlP2 (P-4m2)", "r²SCAN": 2.34, "HSE06": 2.4, "rev-vdW-DF2": 2.48}, {"member": "AlP (F-43m)", "r²SCAN": 2.18, "HSE06": 2.23, "rev-vdW-DF2": 2.32}, {"member": "GaAl3P4 (P-43m)", "r²SCAN": 2.3, "HSE06": 2.37, "rev-vdW-DF2": 2.43}, {"member": "InAl3P4 (P-43m)", "HSE06": 2.34}, {"member": "YAl3N4 (Cm)", "r²SCAN": 4.66, "HSE06": 4.77, "rev-vdW-DF2": 4.74}, {"member": "InAl7N8 (Cm)", "r²SCAN": 5.74, "HSE06": 5.83, "rev-vdW-DF2": 5.79}, {"member": "Al7BN8 (Cm)", "r²SCAN": 6.32, "HSE06": 6.37, "rev-vdW-DF2": 6.31}, {"member": "LaAlO3 (R-3c)", "r²SCAN": 8.89, "HSE06": 8.92, "rev-vdW-DF2": 8.96}, {"member": "GaAl7N8 (Cm)", "r²SCAN": 6.41, "HSE06": 6.48, "rev-vdW-DF2": 6.44}, {"member": "ScAl7N8 (Cm)", "r²SCAN": 6.04, "HSE06": 6.11, "rev-vdW-DF2": 6.08}, {"member": "AlN (P6_3mc)", "r²SCAN": 6.59, "HSE06": 6.65, "rev-vdW-DF2": 6.62}, {"member": "Y3Al5O12 (Ia-3d)", "r²SCAN": 7.4, "HSE06": 7.49, "rev-vdW-DF2": 7.41}, {"member": "MgAl2O4 (Fd-3m)", "r²SCAN": 8.31, "HSE06": 8.49, "rev-vdW-DF2": 8.3}, {"member": "Al2O3 (R-3c)", "note": "The charge in mid-gap is +1 in r²SCAN, +1 in HSE06, 0 in rev-vdW-DF2.", "r²SCAN": 9.36, "HSE06": 9.52, "rev-vdW-DF2": 9.32}, {"member": "AlF3 (R-3c)", "r²SCAN": 8.6, "HSE06": 8.82, "rev-vdW-DF2": 8.07}], "agreement": {"margin": 0.1, "all methods": {"on_each_member's_sign": {"agree": 25, "disagree": 0}, "on_each_pair's_order": {"agree": 263, "disagree": 1, "too_close_to_tell": 16}}, "rev-vdW-DF2 against HSE06": {"on_each_member's_sign": {"agree": 24, "disagree": 0}, "on_each_pair's_order": {"agree": 261, "disagree": 1, "too_close_to_tell": 14}, "mean_difference": -0.0383, "mean_absolute_difference_as_percent_of_the_mean_size": 1.9, "mean_absolute_difference_in_changes_between_members_as_percent_of_their_mean_size": 4.2}, "r²SCAN against HSE06": {"on_each_member's_sign": {"agree": 20, "disagree": 0}, "on_each_pair's_order": {"agree": 177, "disagree": 0, "too_close_to_tell": 13}, "mean_difference": -0.086, "mean_absolute_difference_as_percent_of_the_mean_size": 1.7, "mean_absolute_difference_in_changes_between_members_as_percent_of_their_mean_size": 1.5}, "r²SCAN+rVV10 against HSE06": {"on_each_member's_sign": {"agree": 4, "disagree": 0}, "on_each_pair's_order": {"agree": 4, "disagree": 0, "too_close_to_tell": 2}, "mean_difference": -0.153, "mean_absolute_difference_as_percent_of_the_mean_size": 10.4, "mean_absolute_difference_in_changes_between_members_as_percent_of_their_mean_size": 9.9}}}, {"quantity": "the donor level, at which it stops being positive, in eV below the conduction-band bottom", "methods_and_checks": ["Each member is one guest atom in a supercell at one k-point, corrected for the cell's size, and usually by a larger cell in r²SCAN, which in narrow gaps has four. With VASP its structures were searched for in PBEsol and relaxed in r²SCAN, with rVV10 where that is named. The hybrids HSE06 and DD-RSH-CAM, in our DFT code, start mainly from those and from each other's, and r²SCAN's levels are set against HSE06's band edges, so the three aren't independent. Spin–orbit coupling is left out. Where an element has several sites, members may be on different ones. A value that isn't settled is left out, and the members' own records have further doubts. On 104 measured levels r²SCAN was 14% of the gap off on average, which passed our mark. It missed on 3d metals on a site and in Ge. On 105 measured levels HSE06 was 13% of the gap off on average, which passed our mark. It missed on 3d metals on a site, on interstitials and in Ge. On 98 measured levels DD-RSH-CAM was 16% of the gap off on average, which passed our mark. It missed on 3d metals on a site, on interstitials, in Ge, on single acceptors, on interstitial hydrogen and on 3d metals. The tests of the method as it's run here weren't blind: the calculation, and our rules for which values count, were refined after results on those cases had been seen, though nothing was fitted to them. In earlier blind tests against measurement, all three passed our mark on hydrogen and missed it on single donors, and r²SCAN passed it on 3d metals and missed it on single acceptors. A level in the gap is never negative, so the tally of signs says nothing here."], "members": [{"member": "GaAlSb2 (P-4m2)", "r²SCAN+rVV10": 0.14, "HSE06": 0.11, "DD-RSH-CAM": 0.16}, {"member": "Al2SbAs (P-4m2)", "r²SCAN+rVV10": 0.32, "HSE06": 0.29, "DD-RSH-CAM": 0.32}, {"member": "Ga7AlAs8 (F-43m)", "r²SCAN": 0.17, "HSE06": 0.04, "DD-RSH-CAM": 0.21}, {"member": "Al4Sb3As (P-43m)", "r²SCAN+rVV10": 0.42, "HSE06": 0.42, "DD-RSH-CAM": 0.41}, {"member": "Ga3AlAs4 (P-43m)", "r²SCAN": 0.32, "HSE06": 0.21, "DD-RSH-CAM": 0.37}, {"member": "Al8SbAs7 (F-43m)", "r²SCAN": 0.51, "HSE06": 0.46, "DD-RSH-CAM": 0.48}, {"member": "AlSb (F-43m)", "r²SCAN+rVV10": 0.69, "HSE06": 0.69, "DD-RSH-CAM": 0.67}, {"member": "GaAlAs2 (P-4m2)", "r²SCAN": 0.46, "HSE06": 0.36, "DD-RSH-CAM": 0.45}, {"member": "AlAs (F-43m)", "note": "It isn't settled in r²SCAN.", "HSE06": 0.49, "DD-RSH-CAM": 0.51}, {"member": "InAl3As4 (P-43m)", "r²SCAN": 0.81, "HSE06": 0.74, "DD-RSH-CAM": 0.75}, {"member": "Ga3AlP4 (P-43m)", "note": "It isn't settled in r²SCAN.", "HSE06": 0.49, "DD-RSH-CAM": 0.48}, {"member": "InAlP2 (P-4m2)", "r²SCAN": 0.88, "HSE06": 0.81, "DD-RSH-CAM": 0.81}, {"member": "AlP (F-43m)", "note": "It isn't settled in r²SCAN.", "HSE06": 0.33, "DD-RSH-CAM": 0.38}, {"member": "GaAl3P4 (P-43m)", "note": "It isn't settled in r²SCAN.", "HSE06": 0.42, "DD-RSH-CAM": 0.44}, {"member": "InAl3P4 (P-43m)", "note": "It isn't settled in r²SCAN.", "HSE06": 0.7, "DD-RSH-CAM": 0.72}, {"member": "YAl3N4 (Cm)", "note": "It is (+1/−1) in HSE06.", "r²SCAN": 1.75, "HSE06": 1.71, "DD-RSH-CAM": 1.73}, {"member": "InAl7N8 (Cm)", "r²SCAN": 1.58, "HSE06": 1.52, "DD-RSH-CAM": 1.63}, {"member": "Al7BN8 (Cm)", "r²SCAN": 1.9, "HSE06": 1.86, "DD-RSH-CAM": 2.11}, {"member": "LaAlO3 (R-3c)", "note": "It is (+1/−1) in each method.", "r²SCAN": 1.41, "HSE06": 1.56, "DD-RSH-CAM": 1.69}, {"member": "GaAl7N8 (Cm)", "r²SCAN": 1.91, "HSE06": 1.84, "DD-RSH-CAM": 1.98}, {"member": "ScAl7N8 (Cm)", "r²SCAN": 2.28, "HSE06": 2.19, "DD-RSH-CAM": 2.28}, {"member": "AlN (P6_3mc)", "r²SCAN": 2.18, "HSE06": 2.12, "DD-RSH-CAM": 2.25}, {"member": "Y3Al5O12 (Ia-3d)", "note": "It is (+1/−1) in each method.", "r²SCAN": 2.5, "HSE06": 2.51, "DD-RSH-CAM": 3.0}, {"member": "MgAl2O4 (Fd-3m)", "note": "It is (+1/−1) in HSE06 and DD-RSH-CAM.", "r²SCAN": 3.21, "HSE06": 3.15, "DD-RSH-CAM": 3.65}, {"member": "Al2O3 (R-3c)", "r²SCAN": 4.0, "HSE06": 3.99, "DD-RSH-CAM": 4.45}, {"member": "AlF3 (R-3c)", "r²SCAN": 6.29, "HSE06": 6.23, "DD-RSH-CAM": 7.63}], "agreement": {"margin": 0.05, "all methods": {"on_each_member's_sign": {"agree": 25, "disagree": 0, "too_close_to_tell": 1}, "on_each_pair's_order": {"agree": 300, "disagree": 1, "too_close_to_tell": 24}}, "DD-RSH-CAM against HSE06": {"on_each_member's_sign": {"agree": 25, "disagree": 0, "too_close_to_tell": 1}, "on_each_pair's_order": {"agree": 300, "disagree": 0, "too_close_to_tell": 25}, "mean_difference": 0.166, "mean_absolute_difference_as_percent_of_the_mean_size": 12.5, "mean_absolute_difference_in_changes_between_members_as_percent_of_their_mean_size": 16.8}, "r²SCAN against HSE06": {"on_each_member's_sign": {"agree": 16, "disagree": 0, "too_close_to_tell": 1}, "on_each_pair's_order": {"agree": 133, "disagree": 0, "too_close_to_tell": 3}, "mean_difference": 0.0506, "mean_absolute_difference_as_percent_of_the_mean_size": 3.8, "mean_absolute_difference_in_changes_between_members_as_percent_of_their_mean_size": 3.6}, "r²SCAN+rVV10 against HSE06": {"on_each_member's_sign": {"agree": 4, "disagree": 0}, "on_each_pair's_order": {"agree": 6, "disagree": 0}, "mean_difference": 0.015, "mean_absolute_difference_as_percent_of_the_mean_size": 4.0, "mean_absolute_difference_in_changes_between_members_as_percent_of_their_mean_size": 6.4}}}]}